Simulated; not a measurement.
{"film": "amorphous In–Zn oxide (In:Zn = 5:1)", "defect": "two H in an oxygen vacancy", "method": "Plane-wave PAW DFT in VASP 6.6.1, with the potentials In_d, Ga_d_GW, Zn, O and H, at 450 eV, in a periodic amorphous cell of about 72 metal atoms, made self-consistent at the one k-point (¼, ¼, ¼). Each run begins with a rough one in PBEsol, which in a charged cell gives a BRMIX warning, as it starts from neutral atoms. Every run is a single point at a structure that r²SCAN relaxed in our DFT code, in a cell that a learned potential had quenched. A defect's structure is a minimum from a search about one site. It needn't be the lowest there, nor its charge the stable one. The cell has one defect for about 100 O, and a uniform background cancels any charge. Its O are matched to the perfect film's by the least movement, which also names any vacant site, and a distance from the defect is from the nearest of that site and its H. r²SCAN and LAK are meta-GGAs, and HSE06 is a screened hybrid. A quadrupole coupling, as NMR sees it, is C_Q = eQV_zz/h, where V_zz is the largest principal value in size of the electric field gradient at the nucleus, with the atoms at rest and no spin. η is that tensor's asymmetry, from 0 to 1, and near 1 the sign of C_Q means little. Q is 2.85783 for ²H, −25.58 for ¹⁷O, 772 for ¹¹⁵In, 107 for ⁷¹Ga and 122 for ⁶⁷Zn, in mb (Pyykkö, Mol. Phys. 116, 1328, 2018), the last good to 8%. The cores are frozen, so their polarisation is left out. The atoms described are any H, any hydroxyl's O, the nearest metal to any H on metal and, where electrons are trapped, the nearby metal or pair of metals whose spheres gain most s electrons in r²SCAN. Beside an H, those must also match the metals that hold the electrons in our DFT code. If that leaves no O or no metal, the most changed one is added, which is that within 4 Å whose 1s level the defect moves most, up or down. In, Ga and Zn count as bonded to O within 2.65, 2.35 and 2.5 Å, and to H within 2.45, 2.2 and 2.25, and H to O within 1.3.", "film's_making": "The film is modelled by 7 cubic, periodic and stoichiometric cells of 174 atoms, with no surface and no hydrogen of their own. A learned potential cooled each from a melt, at 30 K/ps from 1,900 to 700 K, at no pressure. Most compositions were cooled more slowly, but those like this one then tend to crystallise. 1 more of this film's cells was dropped for beginning to crystallise. r²SCAN relaxed the cells to zero pressure, though a cube keeps a shear stress of about 1 GPa, and aged them: it put a vacancy (neutral, and +2) or a proton at each O, or a hydride beside each metal atom, relaxed, undid that and relaxed again, and kept any form that was over 0.04 eV lower with no O–O or metal–metal bond. A wider search can still find lower ones. A sputtered or ALD film isn't made so, and its structure may differ.", "known_errors": "Against PySCF's r²SCAN with all electrons in 11 small molecules, the gradients at In, Ga and Zn were on average 10 to 12% too small with the usual potentials, and 2 to 4% with semicore ones, which free the next s and p shells. With either they were about 4% too small at O, and 3% too large at H. In four cells of amorphous InGaZnO₄, semicore potentials raised In's by 10%, Ga's by 9% and Zn's by 4%. No value here is corrected for that. In five defects' cells with the usual potentials, a cutoff of 600 eV or four k-points moved an element's in r²SCAN by under 1% on average. No larger cell was tried, and no second code has repeated a film.", "lab_check": "Against seven measured couplings of Zn, Ga and O in crystalline oxides and hydroxides, r²SCAN's median miss was 20%, which misses our bar of 15%, LAK's 20% and HSE06's 18%. r²SCAN's were 20 to 26% too small at three Ga, 43% at the one Zn, and up to 17% too large at three O. With semicore potentials, which we tried afterwards, its median miss was 18%. We found none at In or H, or in a film.", "series": "Quadrupole couplings: pairs of H in oxygen vacancies in amorphous In–Zn oxide (In:Zn = 5:1)", "cell": {"name": "cell 4, site 76", "atoms_with_no_defect": "In60 Zn12 O102", "side_Å": 13.25, "film's_density_g/cm³": 6.63}, "charge": "0", "hydrogen_is": "two H on metals", "metals_about_the_vacant_site_in_the_perfect_film": "In3", "atoms_within_4_Å_of_the_defect_or_described_below,_by_their_numbers_in_this_cell,_xyz_in_Å": "the vacant site: -0.27 0.03 0.03; H 173: 0.00 0.00 0.00; H 174: -2.51 0.24 -0.10; In 8: 1.46 -0.97 -0.01; In 35: -2.10 -0.88 -1.44; In 46: -3.62 0.80 1.47; In 7: -0.31 1.53 1.80; O 163: -2.07 2.46 0.82; O 88: -1.86 1.05 -2.40; O 99: -4.43 -1.08 0.97; O 90: -1.67 -0.07 2.35; O 141: 1.22 2.26 0.69; O 142: -1.67 -2.44 -0.05; Zn 64: -1.11 -1.92 1.95; In 21: -1.82 2.79 -1.22; O 87: -4.29 -0.39 -2.34; O 170: 0.68 -2.54 1.31; O 92: -5.20 1.49 0.15; O 73: -0.19 -1.09 -2.78; O 81: 2.55 -0.10 -1.84; O 80: 1.43 0.54 2.81; In 27: -5.74 -0.50 -0.62; O 104: 3.28 -0.49 0.89; O 166: 1.76 -2.70 -1.23; In 49: -3.73 -2.97 0.40; O 172: 0.11 3.08 -1.91; In 34: -3.80 1.40 -3.28; In 28: 2.95 1.56 1.57; O 167: -2.64 -2.64 -2.64; In 32: 0.00 -3.85 -0.22; O 138: -3.69 3.25 -2.25; Zn 68: 1.13 3.77 -0.39", "nuclei": [{"nucleus": "²H of atom 173", "is": "an H on metal", "neighbours_(and_how_many_O_each_metal_has)": "In at 1.75 Å (4 O), In at 2.38 Å (5 O); nearest O at 2.66 and 2.88 Å", "C_Q_MHz": {"r²SCAN": 0.056, "LAK": 0.059, "HSE06": 0.057}, "η": {"r²SCAN": 0.24, "LAK": 0.24, "HSE06": 0.25}}, {"nucleus": "²H of atom 174", "is": "an H on metal", "neighbours_(and_how_many_O_each_metal_has)": "In at 1.80 Å (5 O), In at 2.00 Å (5 O); nearest O at 2.44 and 2.53 Å", "C_Q_MHz": {"r²SCAN": 0.071, "LAK": 0.074, "HSE06": 0.073}, "η": {"r²SCAN": 0.09, "LAK": 0.09, "HSE06": 0.09}}, {"nucleus": "¹⁷O of atom 99", "is": "the most changed O within 4 Å", "neighbours_(and_how_many_O_each_metal_has)": "In at 2.10 Å (6 O), In at 2.11 Å (5 O), In at 2.14 Å (6 O)", "from_the_defect_Å": 2.56, "in_the_perfect_film": "In at 2.16 Å (5 O), In at 2.21 Å (6 O), In at 2.27 Å (6 O), In at 2.29 Å (6 O)", "moved_from_there_Å": 1.15, "in_the_perfect_film_in_r²SCAN": {"C_Q_MHz": 2.35, "η": 0.5}, "C_Q_MHz": {"r²SCAN": 4.31, "LAK": 3.97, "HSE06": 4.57}, "η": {"r²SCAN": 0.57, "LAK": 0.56, "HSE06": 0.59}}, {"nucleus": "¹¹⁵In of atom 8", "is": "the nearest metal to an H on metal", "neighbours": "O at 2.09, 2.14, 2.19 and 2.30 Å; H at 1.75 Å; nearest metal Zn at 3.22 Å", "from_the_defect_Å": 1.75, "in_the_perfect_film": "O at 2.04, 2.11, 2.15, 2.16 and 2.29 Å; nearest metal Zn at 3.12 Å", "moved_from_there_Å": 0.07, "in_the_perfect_film_in_r²SCAN": {"C_Q_MHz": -192, "η": 0.71}, "C_Q_MHz": {"r²SCAN": -304, "LAK": -299, "HSE06": -316}, "η": {"r²SCAN": 0.4, "LAK": 0.4, "HSE06": 0.41}}, {"nucleus": "¹¹⁵In of atom 35", "is": "the nearest metal to an H on metal", "neighbours": "O at 2.13, 2.17, 2.20, 2.34 and 2.42 Å; H at 1.80 Å; nearest metal In at 3.23 Å", "from_the_defect_Å": 1.8, "in_the_perfect_film": "O at 2.08, 2.10, 2.11, 2.29, 2.32 and 2.33 Å; nearest metal In at 3.14 Å", "moved_from_there_Å": 0.44, "in_the_perfect_film_in_r²SCAN": {"C_Q_MHz": -242, "η": 0.94}, "C_Q_MHz": {"r²SCAN": 335, "LAK": 334, "HSE06": 350}, "η": {"r²SCAN": 0.48, "LAK": 0.49, "HSE06": 0.48}}], "other_atoms_within_4_Å": {"columns": "the atom (and its neighbours), its distance from the defect in Å, C_Q in MHz in the perfect film in r²SCAN, the same here in r²SCAN, LAK and HSE06, and η here in r²SCAN", "rows": ["In 46 (5 O and 1 H, was 5 O) 2.00 137 -43 -43 44 0.96", "In 7 (5 O and 1 H, was 6 O) 2.32 -192 -300 -297 -318 0.52", "O 163 (In4) 2.44 -2.55 -1.88 -1.77 -2.01 0.64", "O 88 (In4) 2.53 1.69 -2.86 -2.71 -3.00 0.18", "O 90 (In3Zn) 2.60 2.43 1.00 0.94 1.05 0.75", "O 141 (In2Zn) 2.66 5.06 4.86 4.34 5.14 0.45", "O 142 (In3Zn) 2.80 2.77 2.81 2.65 2.97 0.65", "Zn 64 (5 O) 2.87 16.6 16.8 17.2 17.3 0.71", "In 21 (5 O) 2.87 -136 148 147 157 0.85", "O 87 (In4) 2.93 1.93 1.55 1.44 -1.69 0.94", "O 170 (In2Zn2) 2.93 -1.43 -0.94 -0.93 -0.99 0.71", "O 92 (In3) 2.98 5.85 5.72 5.22 6.06 0.63", "O 73 (In4) 2.99 1.93 1.79 1.70 1.85 0.31", "O 81 (In3Zn) 3.15 2.94 -2.95 -2.78 -3.13 0.91", "O 80 (In3) 3.20 4.72 4.96 4.51 5.28 0.48", "In 27 (6 O) 3.35 -71 -158 -157 -169 0.61", "O 104 (In3Zn) 3.44 2.56 2.51 2.41 2.67 0.46", "O 166 (In4) 3.45 1.89 1.83 1.65 2.03 0.57", "In 49 (6 O) 3.47 -182 184 182 194 0.12", "O 172 (In2Zn) 3.63 3.33 3.54 3.30 3.74 0.11", "In 34 (5 O) 3.63 -102 -112 -110 -117 0.71", "In 28 (5 O) 3.69 94 120 118 128 0.34", "O 167 (In4) 3.84 2.09 2.42 2.27 2.58 0.55", "In 32 (6 O) 3.85 216 186 185 197 0.98", "O 138 (In3) 3.89 4.93 5.33 4.89 5.67 0.24", "Zn 68 (4 O) 3.96 24.3 21.3 21.7 21.6 0.54"]}, "run_times": ["r²SCAN ground state, with core levels and field gradients, in VASP, 2 runs (174 to 175 atoms): 501 to 573 s each on 16 vCPUs (AMD EPYC, Intel Xeon).", "LAK ground state, with core levels and field gradients, in VASP (175 atoms): 864 s on 16 vCPUs (AMD EPYC).", "HSE06 ground state, with core levels and field gradients, in VASP (175 atoms): 2,967 s on 16 vCPUs (AMD EPYC)."]}